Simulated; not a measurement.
{"formula": "Tl2GeS3", "space_group": "P-1", "property": "lattice thermal conductivity", "of": {"temperature_K": 300}, "method": {"name": "the phonons' Boltzmann equation with three-phonon, four-phonon and isotope scattering, and wave-like tunnelling between branches, on forces from r²SCAN+rVV10", "program": "The DFT code, phono3py 4.13 and FourPhonon 1.3, with our own scripts for the force constants", "known_error": "In our tests near 300 K, some in PBEsol, crystals that were too anharmonic for this method or had imaginary modes came out at 0.3 to 4 times the measured value."}, "notes": ["The crystal is taken as perfectly ordered, and any mixing of its elements on one kind of site, as in a solid solution, would usually lower the conductivity, and greatly if their masses differ widely.", "An element's sites are numbered in the order in which the structure lists them.", "Wavevectors q are in the reciprocal axes of the conventional cell.", "The vibrations are calculated without spin–orbit coupling, which can shift them with such heavy atoms.", "The remaining notes are on the crystal's structure and ground state.", "The gap in r²SCAN+rVV10 is typically 20 to 30% too narrow, by our tests."], "caution": "Some of these results are doubtful; see the notes after them.", "values": {"conductivity_W_per_m_K": null}, "structure": {"cell": {"a": 6.699, "b": 6.655, "c": 8.385, "alpha": 90.83, "beta": 68.78, "gamma": 67.44}, "sites": [["Tl", "2i", 0.1131, 0.059, 0.1714], ["Tl", "2i", 0.2548, 0.3127, 0.6126], ["Ge", "2i", 0.4307, 0.4527, 0.1862], ["S", "2i", 0.2375, 0.5284, 0.0046], ["S", "2i", 0.2454, 0.7114, 0.4142], ["S", "2i", 0.4907, 0.8842, 0.7663]], "relaxed_in": "r²SCAN+rVV10", "starting_structure": "a calculated one from the Materials Project"}, "ground_state": {"method": "r²SCAN+rVV10", "program": "dft", "energy_above_hull_meV_per_atom": 0, "magnetic_order": "none"}, "notes_on_the_results": {"notes": ["The conductivity isn't settled, since at 300 K the calculated widths of its phonons are on average 8.1% of their frequencies, and we trust this perturbation theory only up to 8%. The fitted force constants give no imaginary phonon.", "The solution itself came to 0.41 W/(m K), as a mean over directions. That and the figures below may be far off, and count as no values. In our tests, crystals that were too anharmonic mostly came out at 0.4 to 0.9 times their measured conductivities, but CuI at 4 times. The force constants were fitted to the forces in 142 randomly displaced supercells, with Born charges found by perturbation theory with r²SCAN.", "By direction, the solution came to 0.39 W/(m K) along a, 0.37 along b and 0.49 along c, and its principal values are 0.33, 0.39 and 0.50. The lowest lies 18° from the normal to a and c.", "The heat capacity is 1.46 MJ/(m³ K). In displacements as large as classical thermal motion's, the cubic forces are 20% of the harmonic ones. The strongest bonds set that figure, which says little of a loosely held atom. Over all the modes, most of which carry little heat, the phonons' widths are on average 8.1% of their frequencies. Four-phonon collisions make 21% of the scattering of those that carry the heat.", "Half of the heat is carried by phonons below 18 cm⁻¹, and nine tenths below 165, in a spectrum that reaches 435 and whose widest gap runs from 220 to 298. Half is carried by free paths of over 8.9 nm, in modes that hold 0.65% of the heat capacity. Half is carried by phonons that are faster than 1.2 km/s, and half by those that live longer than 7.1 ps. These medians follow whichever modes still carry the heat, so more scattering can raise them.", "By frequency, in steps of 25 cm⁻¹ from zero, the shares of the heat are 67, 11, 3, 4, 1, 2, 4, 2 and 1%, with 5% above 225. By branch, counted from the lowest at each wavevector, the first 6 carry 28, 23, 19, 2, 1 and 1%, and the other 30 together 26%.", "These are the 8 modes with the largest shares of the heat on this mesh of 847 wavevectors, each with its number of equivalent wavevectors, its frequency, speed and lifetime, and their joint share: branch 1 at q = (1/11, 0, 0), ×2, 4 cm⁻¹, 1.7 km/s, 52 ps, 2.6%; branch 2 at q = (0, 1/11, 0), ×2, 8 cm⁻¹, 2.1 km/s, 30 ps, 2.4%; branch 3 at q = (0, 1/11, 0), ×2, 12 cm⁻¹, 2.5 km/s, 20 ps, 2.1%; branch 3 at q = (0, 0, 1/7), ×2, 17 cm⁻¹, 2.6 km/s, 12 ps, 1.8%; branch 3 at q = (1/11, 0, 0), ×2, 13 cm⁻¹, 2.4 km/s, 16 ps, 1.7%; branch 2 at q = (1/11, 1/11, 0), ×2, 9 cm⁻¹, 2.1 km/s, 20 ps, 1.7%; branch 3 at q = (1/11, 0, 1/7), ×2, 15 cm⁻¹, 2.3 km/s, 14 ps, 1.6%; branch 2 at q = (0, 0, 1/7), ×2, 9 cm⁻¹, 1.8 km/s, 22 ps, 1.5%. The modes nearest Γ also stand for the longer waves that the mesh misses, so their shares, and those of the lowest frequencies, depend on the mesh. The four-phonon rates are sampled at random, so the lifetime and share of a mode that is scattered mostly that way can be far off.", "It would be 20% higher without four-phonon scattering, 1% higher with one isotope of each element, and the same by relaxation times. Tunnelling between modes gives 32% of it, or 0.13 W/(m K), which is left out of the shares of the heat above. Our own correction for the longest sound waves, which phono3py's mesh samples poorly, gives 9% of the conductivity. In grains of 100 nm, whose walls scatter every phonon, it is 0.36 W/(m K), or 88% as much. That includes 0.13 W/(m K) of tunnelling, which was calculated again with the walls' scattering added to the modes' widths. Of the heat in those grains, tunnelling aside, half is carried below 20 cm⁻¹ and nine tenths below 170, and the lowest three branches carry 65%. With tunnelling, the conductivity within such a grain is 0.36 W/(m K) along a, 0.33 along b and 0.44 along c. Tunnelling isn't calculated again for the mean values without four-phonon scattering and with one isotope of each element, but is held at 0.13 W/(m K).", "By the fitted force constants, the lowest optical mode at Γ is 31 cm⁻¹, with 94% of its kinetic energy on Tl (93% on Tl1); and the lowest mode of the waves that double the cell, at q = (0, 1/2, 0), is 16 cm⁻¹, moving the atoms mostly along a, with 76% of its kinetic energy on Tl (68% on Tl2), 13% on S and 11% on Ge. Under 40 cm⁻¹ the fit can be off by tens of cm⁻¹, and can hide a weak instability. A mode can be low because its atoms are heavy, so these shares needn't show which atom is held most loosely.", "At 300 K its phonons are strongly damped. Heat then also shifts their frequencies, which is left out, and can change the value by a third or more.", "A separate calculation of its harmonic spectrum, by frozen waves, found no imaginary mode at its own wavevectors.", "The remaining notes are on the crystal's structure and ground state.", "Learned potentials relaxed some other structures of this formula and put them higher, and DFT didn't calculate them, so one may still be lower."]}, "run_times": {"this_property": ["Drawing of randomly displaced supercells: 2 s on 4 vCPUs (AMD EPYC).", "r²SCAN+rVV10 single point, 146 runs: from 5 s (36 atoms, 2×2×2 k-mesh) to 21 s (60 atoms, 12 k-points) on 16 vCPUs (AMD EPYC), summing to 27 min.", "r²SCAN DFPT permittivity and Born charges with their ground state (12 atoms, 48 k-points, further k-points of its own for the field's response): 64 s on 16 vCPUs (Intel Xeon 6975P-C).", "phono3py and FourPhonon, phonon Boltzmann transport with three-phonon scattering and randomly sampled four-phonon processes, after a fit of force constants to given forces (12 atoms, 847 three-phonon q-points): 8.0 min on 16 vCPUs (AMD EPYC).", "Together these used 9.7 vCPU-hours."]}}